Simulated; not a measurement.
{"series": "Ti on Zr's site in different crystals", "what_changes": "the host, in order of its band gap", "about": "These values are gathered from the members' own records, and the series may have further members that aren't given here. A pair of members is compared in the methods that have both. The methods disagree on it if two put it in opposite orders, each by more than any stated margin, and it's otherwise too close to tell if one is within that margin. Signs are counted likewise. A percentage is null where the mean size is within the margin. Agreement between methods doesn't show that they're right.", "quantities": [{"quantity": "the donor level, at which it stops being positive, in eV below the conduction-band bottom", "methods_and_checks": ["Each member is one guest atom in a supercell at one k-point, corrected for the cell's size, and usually by a larger cell in r²SCAN, which in narrow gaps has four. With VASP its structures were searched for in PBEsol and relaxed in r²SCAN, with rVV10 where that is named. The hybrids HSE06 and DD-RSH-CAM, in our DFT code, start mainly from those and from each other's, and r²SCAN's levels are set against HSE06's band edges, so the three aren't independent. Spin–orbit coupling is left out. Where an element has several sites, members may be on different ones. A value that isn't settled is left out, and the members' own records have further doubts. On 104 measured levels r²SCAN was 14% of the gap off on average, which passed our mark. It missed on 3d metals on a site and in Ge. On 105 measured levels HSE06 was 13% of the gap off on average, which passed our mark. It missed on 3d metals on a site, on interstitials and in Ge. On 98 measured levels DD-RSH-CAM was 16% of the gap off on average, which passed our mark. It missed on 3d metals on a site, on interstitials, in Ge, on single acceptors, on interstitial hydrogen and on 3d metals. The tests of the method as it's run here weren't blind: the calculation, and our rules for which values count, were refined after results on those cases had been seen, though nothing was fitted to them. In earlier blind tests against measurement, all three passed our mark on hydrogen and missed it on single donors, and r²SCAN passed it on 3d metals and missed it on single acceptors. A level in the gap is never negative, so the tally of signs says nothing here."], "members": [{"member": "ZrO2 (P2_1/c)", "note": "It is (+2/0) in each method.", "r²SCAN": 4.5, "HSE06": 4.43, "DD-RSH-CAM": 4.79}, {"member": "HfZrO4 (Cmmm)", "note": "It is (+2/0) in HSE06. It rests on a trapped carrier's orbital in r²SCAN.", "r²SCAN": 4.7, "HSE06": 4.85, "DD-RSH-CAM": 5.05}, {"member": "HfZrO4 (P-1)", "note": "It is (+2/0) in each method.", "r²SCAN": 4.76, "HSE06": 4.67, "DD-RSH-CAM": 5.04}, {"member": "ZrO2 (Pca2_1)", "note": "It is (+2/0) in r²SCAN. It isn't settled in HSE06 and DD-RSH-CAM.", "r²SCAN": 4.62}, {"member": "HfZrO4 (P2_1)", "note": "It is (+2/0) in each method.", "r²SCAN": 4.89, "HSE06": 4.74, "DD-RSH-CAM": 5.05}, {"member": "ZrSiO4 (I4_1/amd)", "note": "None was found in r²SCAN. It isn't settled in HSE06 and DD-RSH-CAM. It has no larger supercell."}], "agreement": {"margin": 0.05, "all methods": {"on_each_member's_sign": {"agree": 4, "disagree": 0}, "on_each_pair's_order": {"agree": 3, "disagree": 2, "too_close_to_tell": 1}}, "HSE06 against r²SCAN": {"on_each_member's_sign": {"agree": 4, "disagree": 0}, "on_each_pair's_order": {"agree": 4, "disagree": 2}, "mean_difference": -0.04, "mean_absolute_difference_as_percent_of_the_mean_size": 2.4, "mean_absolute_difference_in_changes_between_members_as_percent_of_their_mean_size": 74.8}, "DD-RSH-CAM against r²SCAN": {"on_each_member's_sign": {"agree": 4, "disagree": 0}, "on_each_pair's_order": {"agree": 3, "disagree": 0, "too_close_to_tell": 3}, "mean_difference": 0.27, "mean_absolute_difference_as_percent_of_the_mean_size": 5.7, "mean_absolute_difference_in_changes_between_members_as_percent_of_their_mean_size": 47.2}}}, {"quantity": "the acceptor level, at which it turns negative, in eV above the valence-band top", "methods_and_checks": ["Each member is one guest atom in a supercell at one k-point, corrected for the cell's size, and usually by a larger cell in r²SCAN, which in narrow gaps has four. With VASP its structures were searched for in PBEsol and relaxed in r²SCAN, with rVV10 where that is named. The hybrids HSE06 and DD-RSH-CAM, in our DFT code, start mainly from those and from each other's, and r²SCAN's levels are set against HSE06's band edges, so the three aren't independent. Spin–orbit coupling is left out. Where an element has several sites, members may be on different ones. A value that isn't settled is left out, and the members' own records have further doubts. On 104 measured levels r²SCAN was 14% of the gap off on average, which passed our mark. It missed on 3d metals on a site and in Ge. On 105 measured levels HSE06 was 13% of the gap off on average, which passed our mark. It missed on 3d metals on a site, on interstitials and in Ge. On 98 measured levels DD-RSH-CAM was 16% of the gap off on average, which passed our mark. It missed on 3d metals on a site, on interstitials, in Ge, on single acceptors, on interstitial hydrogen and on 3d metals. The tests of the method as it's run here weren't blind: the calculation, and our rules for which values count, were refined after results on those cases had been seen, though nothing was fitted to them. In earlier blind tests against measurement, all three passed our mark on hydrogen and missed it on single donors, and r²SCAN passed it on 3d metals and missed it on single acceptors. A level in the gap is never negative, so the tally of signs says nothing here."], "members": [{"member": "ZrO2 (P2_1/c)", "r²SCAN": 4.03, "HSE06": 3.74, "DD-RSH-CAM": 4.12}, {"member": "HfZrO4 (Cmmm)", "r²SCAN": 3.85, "HSE06": 3.57, "DD-RSH-CAM": 4.02}, {"member": "HfZrO4 (P-1)", "r²SCAN": 3.99, "HSE06": 3.75, "DD-RSH-CAM": 4.14}, {"member": "ZrO2 (Pca2_1)", "note": "It isn't settled in HSE06 and DD-RSH-CAM.", "r²SCAN": 4.02}, {"member": "HfZrO4 (P2_1)", "r²SCAN": 3.97, "HSE06": 3.67, "DD-RSH-CAM": 4.1}, {"member": "ZrSiO4 (I4_1/amd)", "note": "It isn't settled in HSE06. It has no larger supercell.", "r²SCAN": 4.14, "DD-RSH-CAM": 4.07}], "agreement": {"margin": 0.05, "all methods": {"on_each_member's_sign": {"agree": 5, "disagree": 0}, "on_each_pair's_order": {"agree": 3, "disagree": 1, "too_close_to_tell": 6}}, "DD-RSH-CAM against r²SCAN": {"on_each_member's_sign": {"agree": 5, "disagree": 0}, "on_each_pair's_order": {"agree": 3, "disagree": 1, "too_close_to_tell": 6}, "mean_difference": 0.094, "mean_absolute_difference_as_percent_of_the_mean_size": 3.1, "mean_absolute_difference_in_changes_between_members_as_percent_of_their_mean_size": 84.4}, "HSE06 against r²SCAN": {"on_each_member's_sign": {"agree": 4, "disagree": 0}, "on_each_pair's_order": {"agree": 4, "disagree": 0, "too_close_to_tell": 2}, "mean_difference": -0.278, "mean_absolute_difference_as_percent_of_the_mean_size": 7.0, "mean_absolute_difference_in_changes_between_members_as_percent_of_their_mean_size": 33.9}}}, {"quantity": "formation energy from the elements at 0 K, with the Fermi level in mid-gap, in eV", "methods_and_checks": ["The guest comes from its element at 0 K, and any atom that it replaces returns to its own, so no compound limits their chemical potentials. The Fermi level is in the middle of HSE06's gap, and each method has its own lowest charge there. The elements have r²SCAN's structures and magnetic orders in each method, but for weak moments and moves worth under 0.05 eV, and any change that r²SCAN found in a larger supercell is added in each. Unless it's noted otherwise, the r²SCAN and rev-vdW-DF2 values are VASP's, shifted by our DFT code's difference from it on single points in r²SCAN. The HSE06 value comes from the same code and supercells as its levels, with no dispersion forces. The rev-vdW-DF2 value comes from single points in VASP on r²SCAN's structures and spins, at each charge within 0.5 eV of the lowest in r²SCAN. HSE06's and rev-vdW-DF2's formation energies haven't been checked against measurements."], "members": [{"member": "ZrO2 (P2_1/c)", "note": "HSE06's value rests on elemental Ti and Zr, and a hybrid is poorly suited to a metal with partly filled d bands.", "r²SCAN": 1.74, "HSE06": 1.76, "rev-vdW-DF2": 1.61}, {"member": "HfZrO4 (Cmmm)", "note": "HSE06's value rests on elemental Ti and Zr, and a hybrid is poorly suited to a metal with partly filled d bands.", "r²SCAN": 1.42, "HSE06": 1.45, "rev-vdW-DF2": 1.27}, {"member": "HfZrO4 (P-1)", "note": "HSE06's value rests on elemental Ti and Zr, and a hybrid is poorly suited to a metal with partly filled d bands.", "r²SCAN": 1.72, "HSE06": 1.72, "rev-vdW-DF2": 1.58}, {"member": "ZrO2 (Pca2_1)", "r²SCAN": 1.76, "rev-vdW-DF2": 1.64}, {"member": "HfZrO4 (P2_1)", "note": "HSE06's value rests on elemental Ti and Zr, and a hybrid is poorly suited to a metal with partly filled d bands.", "r²SCAN": 1.76, "HSE06": 1.77, "rev-vdW-DF2": 1.64}, {"member": "ZrSiO4 (I4_1/amd)", "note": "It has no larger supercell.", "r²SCAN": 2.57, "rev-vdW-DF2": 2.31}], "agreement": {"margin": 0.1, "all methods": {"on_each_member's_sign": {"agree": 6, "disagree": 0}, "on_each_pair's_order": {"agree": 9, "disagree": 0, "too_close_to_tell": 6}}, "rev-vdW-DF2 against r²SCAN": {"on_each_member's_sign": {"agree": 6, "disagree": 0}, "on_each_pair's_order": {"agree": 9, "disagree": 0, "too_close_to_tell": 6}, "mean_difference": -0.153, "mean_absolute_difference_as_percent_of_the_mean_size": 8.4, "mean_absolute_difference_in_changes_between_members_as_percent_of_their_mean_size": 13.6}, "HSE06 against r²SCAN": {"on_each_member's_sign": {"agree": 4, "disagree": 0}, "on_each_pair's_order": {"agree": 3, "disagree": 0, "too_close_to_tell": 3}, "mean_difference": 0.015, "mean_absolute_difference_as_percent_of_the_mean_size": 0.9, "mean_absolute_difference_in_changes_between_members_as_percent_of_their_mean_size": 9.6}}}]}